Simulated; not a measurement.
{"formula": "RbCu4F8", "space_group": "C2/m", "property": "relaxed structure and formation energy", "method": {"name": "r²SCAN", "program": "dft", "known_error": "On oxides and halides in our tests, it missed measured formation enthalpies by 0.07 eV per atom and volumes by 1% on average. Its competing phases and elements may have used any of our builds. Put on one zero, their energies agreed within 0.13 meV per atom in nine of ten, but about one magnetic run in fifty ended in another state."}, "notes": ["A learned potential took the relaxation's first steps, and DFT finished it. No distortion of lower symmetry was looked for, except any that an order of spins or orbitals brings, so the crystal may be unstable against one.", "The hull is built from a list of measured and predicted phases of these elements, in the same method. Most of those were relaxed by a learned potential and then loosely by DFT, which in a few left the potential's cell as it was.", "In our tests the cohesive energies of 22 transition metals missed by 0.4 eV per atom on average, and a compound carries its elements' errors in proportion.", "The states at the Fermi level are averaged over about 0.1 eV.", "A label such as Cu1 counts that element's sites, in the structure's order.", "The formation energy is relative to bcc Rb, fcc Cu and F₂ molecules.", "Our list of phases has no other structure of this formula, so none was compared.", "Without a U, r²SCAN can turn an insulating oxide or halide with moments into a metal.", "r²SCAN can give a metal moments that are too large, or that the real one lacks, and can choose the wrong order."], "caution": "Some of these results are doubtful; see the notes after them.", "structure": {"cell": {"a": 11.667, "b": 5.919, "c": 7.515, "beta": 118.83}, "sites": [["Rb", "2a", 0, 0, 0], ["Cu", "2c", 0, 0, 0.5], ["Cu", "2d", 0, 0.5, 0.5], ["Cu", "4f", 0.25, 0.25, 0.5], ["F", "4i", 0.2346, 0, 0.6555], ["F", "4i", 0.2601, 0, 0.3357], ["F", "8j", 0.0171, 0.2479, 0.3418]], "relaxed_in": "r²SCAN", "before_relaxation": {"source": "a calculated one from the Alexandria database", "space_group": "C2/m", "cell": {"a": 12.082, "b": 5.979, "c": 7.482, "beta": 119.41}, "sites": [["Rb", "2a", 0, 0, 0], ["Cu", "2c", 0, 0, 0.5], ["Cu", "2d", 0, 0.5, 0.5], ["Cu", "4f", 0.25, 0.25, 0.5], ["F", "4i", 0.2379, 0, 0.6604], ["F", "4i", 0.2562, 0, 0.3303], ["F", "8j", 0.0142, 0.2492, 0.3379]]}}, "values": {"formation_energy_eV_per_atom": -1.887, "energy_above_hull_meV_per_atom": 86, "cohesive_energy_eV_per_atom": 3.68, "band_gap_eV": 0.0, "states_at_fermi_level_per_eV_per_atom": 0.97, "unenhanced_sommerfeld_coefficient_mJ_per_K2_per_mol_of_atoms": 2.29, "density_g_per_cm3": 3.59, "volume_Å3_per_atom": 17.48, "magnetic_order": "ferromagnetic", "kind_of_order_is_decided_in_this_method": false, "net_moment_μB_per_formula_unit": 3.0, "dimensions_of_bonding": 3, "is_polar": false, "nearest_neighbours_Å": {"Cu–F": 1.95, "Rb–F": 2.86}, "neighbours": {"Rb": "6 F (2 at 2.86 and 4 at 2.88 Å)", "Cu1 and Cu3": "6 F (4 at 1.95 to 1.97 and 2 at 2.38 to 2.40 Å) [CuF₆ octahedron, uneven bonds, angles 82 to 98°]", "Cu2": "6 F (4 at 1.98 and 2 at 2.45 Å) [CuF₆ octahedron, uneven bonds, angles 82 to 98°]", "F1": "3 Cu (2 at 1.95 and 1 at 2.40 Å, the nearest two 99° apart)", "F2 and F3": "3 Cu (2 at 1.96 to 1.98 and 1 at 2.38 to 2.45 Å, the nearest two 98° apart) and 1 Rb at 2.86 to 2.88 Å"}, "shortest_distances_of_other_pairs_Å": {"Cu–Cu": 2.96, "Rb–Cu": 3.76}, "lowest_mixture_of_other_formulas": [{"formula": "CuF2", "space_group": "P2_1/c", "share_of_atoms": 0.577, "formation_energy_eV_per_atom": -1.833, "structure_is_from": "the Materials Project"}, {"formula": "RbCuF3", "space_group": "I4/mcm", "share_of_atoms": 0.385, "formation_energy_eV_per_atom": -2.38, "structure_is_from": "the Materials Project"}, {"formula": "Cu", "share_of_atoms": 0.038}], "energy_above_that_mixture_meV_per_atom": 86}, "notes_on_the_results": {"notes": ["Through its 6 F, each Cu shares edges with 6 Cu. That count leaves out Rb.", "The relaxed crystal is itself among the listed phases, one from Alexandria.", "The magnetic order is undecided, since the lowest states are too close to rank with confidence.", "Its Fermi level lies less than 0.1 eV above a gap of about 1.2 eV, with 1 electron between them for every 13 atoms."]}, "run_times": {"relaxation_and_ground_state": ["The learned potential PET-MAD, first guess at the structure, which DFT may not use (13 atoms): 15 s on 4 vCPUs (Intel Xeon).", "r²SCAN single point, 2 runs (13 atoms): 9 s (120 k-points, light settings) and 16 s (45 k-points, spin-polarised) on 4 vCPUs.", "r²SCAN single point, 28 runs (spin-polarised): from 4 s (13 atoms, 120 k-points, light settings) to 3.5 min (26 atoms, 288 k-points) on 16 vCPUs, summing to 15 min.", "r²SCAN relaxation, 2 runs (spin-polarised, 6 steps): 30 s (13 atoms, 200 k-points) and 2.5 min (26 atoms, 96 k-points) on 16 vCPUs (Intel Xeon).", "r²SCAN single point with band energies, 2 runs (13 atoms, 576 k-points, spin-polarised): 20 s (bands at 10 k-points) and 92 s (bands at 268 k-points) on 16 vCPUs.", "Together these used 5.4 vCPU-hours."]}}